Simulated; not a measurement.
{"formula": "MgCd4S5", "space_group": "R3m", "property": "point defect", "of": {"defect": "Tm on Cd's site", "site": ["Cd", "3a", 0, 0, 0.7991]}, "method": {"name": "HSE06 supercell at one k-point, with the atoms held where r²SCAN+rVV10 left them after a search in PBEsol, and corrected for its size, with the 4f electrons of Tm held in the core, as many as Tm³⁺ has", "program": "VASP 6.6.1, with our DFT code for the band gap and the permittivities, and pydefect 0.10.1 for the correction", "known_error": "This sort of defect wasn't checked systematically, but donors' levels deeper than 0.1 eV were 0.3 eV from measured ones on average, and anion vacancies' 0.5 eV; any level at which the 4f shell of Tm gains or loses an electron is missing, and so is any charge that needs one."}, "notes": ["Only the nearest neighbours are listed, so longer bonds may be left out.", "A shallow level's depth isn't the hybrid's own, since the model takes its mass and permittivity from the study in r²SCAN.", "The remaining notes are on the crystal's structure and ground state.", "The gap in r²SCAN+rVV10 is typically 20 to 30% too narrow, by our tests."], "caution": "Some of these results are doubtful; see the notes after them.", "structure": {"cell": {"a": 4.108, "c": 50.325}, "sites": [["Mg", "3a", 0, 0, 0], ["Cd", "3a", 0, 0, 0.2], ["Cd", "3a", 0, 0, 0.398], ["Cd", "3a", 0, 0, 0.6008], ["Cd", "3a", 0, 0, 0.7991], ["S", "3a", 0, 0, 0.1497], ["S", "3a", 0, 0, 0.3476], ["S", "3a", 0, 0, 0.5506], ["S", "3a", 0, 0, 0.7488], ["S", "3a", 0, 0, 0.9515]], "relaxed_in": "r²SCAN+rVV10", "starting_structure": "a calculated one from the Alexandria database"}, "values": {"host_band_gap_eV": 2.39, "stable_charges": [1, 0], "transition_levels": [{"charges": "+1/0", "above_valence_band_eV": 2.35, "below_conduction_band_eV": 0.04, "kind": "shallow donor"}]}, "ground_state": {"method": "r²SCAN+rVV10", "program": "our DFT code", "energy_above_hull_meV_per_atom": 16, "magnetic_order": "none"}, "notes_on_the_results": {"notes": ["Charges from +1 to −1 were calculated, in a supercell of 70 atoms whose images lie 10.9 Å apart. There, at one mean-value k-point, away from Γ, VASP relaxed ten defect structures with PBEsol, and then, with r²SCAN+rVV10, the best at each charge that the defect held. A relaxation stops, often at its first step in the second functional, once it is predicted to gain under 4 meV more in the first or 8 meV in the second, and that gain is counted. One that runs out of steps may have up to 50 meV left. The size correction (after Kumagai and Oba) uses a static permittivity of 8.2 to 8.3 by axis. Of three sites it is on the one that is lowest at a charge of +1, by 0.00 and 0.07 eV in PBEsol. Its other charges were started only there, and on another site its levels may differ. Of the four sites that Cd has, only three were calculated.", "VASP then ran HSE06 on two of the defect's structures and on the perfect cell, with the atoms held. Those are the states that were stable in r²SCAN or might become so, and the hybrid hasn't tested any other charge. The valence-band top is the perfect cell's highest level, moved by r²SCAN's step from its k-point to the true top, and the gap of 2.4 eV is HSE06's by our DFT code.", "As the Fermi level rises through the gap, the defect's charge goes from +1 to 0. (+1/0) is shallow: no deeper state of its electron was found, and a hydrogen-like model with a calculated band mass of 0.19 free-electron masses binds it by roughly 0.038 eV. No negative state was found to be stable in the gap.", "Counting from the valence-band top, the study from r²SCAN+rVV10's energies, in the same gap, has (+1/0) shallow, about 0.038 eV from the conduction-band bottom by a hydrogen-like model.", "At a charge of +1, it has 4 S at 2.56 Å, where Cd had 4 S at 2.53 Å.", "The 4f electrons of Tm are held in the core, so any band edge, level or trapping that they would bring is left out. At a charge of −1 the extra electrons spread widely from each of the search's usual starting structures that settled in PBEsol, whose conduction band lies too low. So four distorted starting structures were relaxed again at a k-point where that band lies 0.56 eV higher. The lowest structure that kept those electrons localised gave no such state back at the usual k-point, with its atoms held. A DX centre isn't ruled out."]}, "run_times": {"this_property": ["Our DFT code, r²SCAN single point, 2 runs (10 atoms): 7 s (49 k-points) and 14 s (196 k-points) on 4 vCPUs (AMD EPYC).", "Our DFT code, r²SCAN single point with band energies, 3 runs (10 atoms): from 8 s (49 k-points, bands at 3 k-points) to 14 s (49 k-points, bands at 28 k-points) on 4 vCPUs (AMD EPYC), summing to 35 s.", "Our DFT code, HSE06 single point (10 atoms, 49 k-points): 30 s on 16 vCPUs (AMD EPYC).", "Our DFT code, r²SCAN DFPT Γ-point phonons, permittivity and Born charges with their ground state (10 atoms, 100 k-points, further k-points of its own for the field's response): 67 s on 16 vCPUs (AMD EPYC).", "pydefect, finite-size charge corrections, 12 runs: 2 to 3 s each on 4 vCPUs, summing to 26 s.", "Its runs, timed or not, include those on the perfect crystal, and the semilocal search for the defect's structures."]}}